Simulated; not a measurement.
{"formula": "Li5ThP3", "space_group": "Cmcm", "property": "refractive index and optical absorption", "method": {"name": "r²SCAN by independent particles, moved to HSE06's gap, without excitons, local fields, phonons or spin–orbit coupling", "program": "dft", "known_error": "In our tests on 54 crystals with direct gaps over 1.2 eV, it missed the refractive index measured below the gap by 3% on average, while Abbe numbers were about a quarter too high, and absorption near the edge was often only half the measured."}, "notes": ["Coordinates of k are in the reciprocal axes of the conventional cell."], "caution": "Some of these results are doubtful; see the notes after them.", "values": {"refractive_index_at_long_wavelengths": 3.21, "electronic_permittivity": 10.3, "refractive_index_at_589_nm": 3.52, "refractive_index_at_589_nm_by_polarisation": {"along a": 3.2, "along b": 3.61, "along c": 3.76}, "birefringence_at_long_wavelengths": 0.319, "birefringence_at_589_nm": 0.554, "abbe_number": null, "onset_of_direct_absorption_at_1_per_μm_eV": 1.27, "onset_above_band_gap_eV": 0.64, "onset_of_direct_absorption_at_10_per_μm_eV": 1.85, "direct_absorption_at_589_nm_per_μm": 11, "efficiency_of_an_ideal_solar_cell_0.5_μm_thick_by_direct_absorption_percent": 12.1}, "structure": {"cell": {"a": 3.925, "b": 13.285, "c": 11.463}, "sites": [["Li", "4a", 0, 0, 0], ["Li", "8f", 0, 0.1905, 0.045], ["Li", "8f", 0, 0.4427, 0.6383], ["Th", "4c", 0, 0.807, 0.25], ["P", "4c", 0, 0.1327, 0.25], ["P", "8f", 0, 0.374, 0.0757]], "relaxed_in": "r²SCAN", "starting_structure": "a calculated one from the Alexandria database"}, "ground_state": {"method": "r²SCAN", "program": "dft", "energy_above_hull_meV_per_atom": 50, "magnetic_order": "none"}, "notes_on_the_results": {"notes": ["Every transition is moved up by 0.12 eV, which makes the least direct gap 0.69 eV, as in HSE06. The band gap in HSE06 is 0.64 eV, and without phonons nothing is absorbed between the two.", "The transition across r²SCAN's least direct gap, at a point near k = (0, 0.78, 0), is forbidden or nearly so: its Kane energy 2|p|²/m is under 0.01 eV. The first transition at that point whose mean Kane energy is 1 eV or more lies 0.88 eV higher.", "Direct absorption that is under 1 per μm, but can still matter in a thick piece, begins at the least direct gap of 0.69 eV.", "Some polarisation reaches 1 per μm at 1.26 eV, and at 1.43 eV all of them do, a spread of 0.18 eV. By axis, it is first reached at 1.26 eV along a, 1.43 eV along b and 1.27 eV along c.", "Up to 8 eV, the mean ε₂, smoothed by 0.1 eV, has a peak of 15 at 3.0 eV.", "Light of 589 nm lies above the direct gap, so the index there is the real part of a complex one, which we haven't tested and which can change fast with the wavelength. The mean index rises by 0.4079 from 656 to 486 nm, for an Abbe number of 6.2, which doesn't count, since the crystal absorbs at or near those wavelengths.", "The mean indices, the absorption, its onsets and the efficiency are from n and k averaged over the three principal polarisations, whose permittivities are the eigenvalues of the complex tensor. The electronic permittivity is the mean of those eigenvalues in the static limit, and so needn't be the mean index squared. At 589 nm the three polarisations have indices of 3.20, 3.61 and 3.76, and coefficients 4πk/λ of 9.7, 13 and 11 per μm. Where the polarisations differ much, a real film or powder can be far from their mean, depending on its grains' size and orientation.", "Sunlight (AM1.5G) offers 61.2 mA/cm² above the band gap of 0.64 eV, of which a film 500 nm thick on a mirror, with no reflection at its front, absorbs 37.4 by direct transitions. With only the radiative loss of a perfect absorber with that gap, a film's efficiency would be 12.1%.", "The onsets share the error of HSE06's gap. In our tests on 27 semiconductors to which it gave under 1 eV, HSE06 missed the measured gap by 0.2 eV on average.", "The remaining notes are on the crystal's structure and ground state.", "At its size, the gap in r²SCAN is typically 20 to 40% too narrow, by our tests, and can be under half the real one."]}, "run_times": {"this_property": ["HSE06 single point with band energies (18 atoms, 81 k-points, bands at 6 k-points): 31 s on 16 vCPUs (Intel Xeon).", "r²SCAN single point with independent-particle optics (18 atoms, 108 k-points, 127 bands, k·p interpolation between the k-points): 93 s on 4 vCPUs (Intel Xeon).", "r²SCAN single point with independent-particle optics (18 atoms, 108 k-points, 1 k-point for the optics, 49 empty bands): 34 s on 4 vCPUs (Intel Xeon).", "Together these used 17 vCPU-minutes."]}}